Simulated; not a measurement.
{"formula": "MnFeCoSb", "space_group": "F-43m", "property": "optical response and colour of a metal", "method": {"name": "r²SCAN", "program": "dft", "known_error": "In our tests on 21 metals, its reflectance near 633 nm missed the measured one by 4 percentage points in the median, but by 19 to 28 in copper, TiN and AuAl₂, and in an earlier test by 38 in VN."}, "notes": ["The spectrum is that of independent particles, without local fields or spin–orbit coupling. The free electrons' damping isn't calculated, but taken as 0.1 eV. The transitions between bands are smeared by 0.1 eV, and their lifetimes, which would smooth peaks and dips, are left out.", "A reflectance is a flat surface's at normal incidence, and the colour is that of its mirror reflection in daylight. They and ε are means over polarisations. The film is free-standing and has that mean ε, and the sunlight is AM1.5G. The sphere is far smaller than the wavelength, and a value for a range is a mean over photon energy.", "These are the figures of the magnetic order that is given, and can change much with that order. The plasma energy and colour can be far off if the moments are false.", "The lowest plasmon is taken as the first energy at which ε₁ rises through zero with an ε₂ under 2, or under 5 if that zero is sharp. The strongest peak of energy loss can lie far higher. Over 8 eV ε₁ often grazes zero, so the plasmon can be many eV wide, and another zero could have counted. Its energy hasn't been tested against measurement.", "The remaining notes are on the crystal's structure and ground state.", "r²SCAN puts the magnetic metals Cr, Fe and Co too low in energy beside many of their compounds, so one that has been made can seem unstable, most of all where that element is among its competing phases.", "r²SCAN can give a metal moments that are too large, or that the real one lacks, and can choose the wrong order."], "caution": "The crystal's structure or ground state is in some doubt; see the notes after the results.", "structure": {"cell": {"a": 5.935}, "sites": [["Mn", "4a", 0, 0, 0], ["Fe", "4c", 0.25, 0.25, 0.25], ["Co", "4d", 0.75, 0.75, 0.75], ["Sb", "4b", 0.5, 0.5, 0.5]], "relaxed_in": "r²SCAN", "starting_structure": "a calculated one from the Open Quantum Materials Database"}, "values": {"unscreened_plasma_energy_of_free_electrons_eV": 4.01, "lowest_plasmon_eV": 20.19, "interband_onset_eV": null, "reflectance_percent": {"450 nm": 54, "550 nm": 52, "633 nm": 43, "650 nm": 42}, "permittivity_at_633_nm": {"ε1": 18, "ε2": 12}, "interband_ε2": {"0.5 eV": 30, "0.75 eV": 17, "1 eV": 14, "1.25 eV": 10, "1.5 eV": 9.2, "2 eV": 13, "3 eV": 27, "5 eV": 6.1}, "colour_CIELAB": {"L*": 76, "a*": -4, "b*": -5, "C*": 6}, "sunlight_absorbed_by_an_opaque_piece_percent": 51, "daylight_through_a_10_nm_film_percent": 20, "absorption_of_a_small_sphere_in_water_um2_per_um3": {"400 to 700 nm": 7.3, "700 to 1350 nm": 6.9}, "mean_interband_ε2_from_800_to_2500_nm": 15}, "ground_state": {"method": "r²SCAN", "program": "dft", "energy_above_hull_meV_per_atom": 242, "magnetic_order": "ferromagnetic"}, "notes_on_the_results": {"notes": ["The mean ε₁ first rises through zero at 1.11 eV, but with an ε₂ of 13 that is too damped to count as a plasmon. The lowest zero that is sharp, or has little loss, is the plasmon at 20.19 eV.", "Up to 8 eV, the mean ε₂ of the transitions between bands has local peaks of 32 at 2.9 eV, 9.8 at 5.9 eV and 9.6 at 7.2 eV. It is already over 1 at 0.3 eV, the lowest energy that is looked at, so no onset is given. A clear window, in which it stays under 1 just above the plasmon, is looked for only where the plasmon lies under 5 eV.", "Between 0.5 and 5 eV, a small sphere of it in water absorbs with its most prominent peak at 4.60 eV, where its cross-section for each volume is 60 μm² per μm³ and ε is −0.56 + 7.0i. The sphere's plasmon needs ε₁ near −3.5 and a small ε₂.", "The remaining notes are on the crystal's structure and ground state.", "A non-collinear magnetic order, of which none was calculated, is likely to be lower."]}, "run_times": {"this_property": ["r²SCAN single point with independent-particle optics (4 atoms, 16×16×16 k-mesh, 69 bands, k·p interpolation between the k-points, spin-polarised): 3.8 min on 4 vCPUs (Intel Xeon)."]}}